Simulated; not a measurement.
{"formula": "Ni3Pt4Al", "space_group": "I4/mmm", "property": "optical response and colour of a metal", "method": {"name": "r²SCAN", "program": "dft", "known_error": "In our tests on 21 metals, its reflectance near 633 nm missed the measured one by 4 percentage points in the median, but by 19 to 28 in copper, TiN and AuAl₂, and in an earlier test by 38 in VN."}, "notes": ["The spectrum is that of independent particles, without local fields or spin–orbit coupling. The free electrons' damping isn't calculated, but taken as 0.1 eV. The transitions between bands are smeared by 0.1 eV, and their lifetimes, which would smooth peaks and dips, are left out.", "A reflectance is a flat surface's at normal incidence, and the colour is that of its mirror reflection in daylight. They and ε are means over polarisations. The film is free-standing and has that mean ε, and the sunlight is AM1.5G. The sphere is far smaller than the wavelength, and a value for a range is a mean over photon energy.", "These are the figures of the magnetic order that is given, and can change much with that order. The plasma energy and colour can be far off if the moments are false.", "The lowest plasmon is taken as the first energy at which ε₁ rises through zero with an ε₂ under 2, or under 5 if that zero is sharp.", "The remaining notes are on the crystal's structure and ground state.", "r²SCAN can give a metal moments that are too large, or that the real one lacks, and can choose the wrong order."], "structure": {"cell": {"a": 3.871, "c": 14.253}, "sites": [["Ni", "2a", 0, 0, 0], ["Ni", "4e", 0, 0, 0.2487], ["Pt", "8g", 0, 0.5, 0.1251], ["Al", "2b", 0, 0, 0.5]], "relaxed_in": "r²SCAN", "starting_structure": "a calculated one from the Alexandria database"}, "values": {"unscreened_plasma_energy_of_free_electrons_eV": 4.74, "least_unscreened_plasma_energy_over_polarisations_eV": 4.09, "polarisation_of_plasmon_and_onset": "across c", "lowest_plasmon_eV": null, "interband_onset_eV": null, "reflectance_percent": {"450 nm": 61, "550 nm": 60, "633 nm": 65, "650 nm": 66}, "permittivity_at_633_nm": {"ε1": -9.9, "ε2": 24}, "interband_ε2": {"0.5 eV": 94, "0.75 eV": 60, "1 eV": 55, "1.25 eV": 39, "1.5 eV": 30, "2 eV": 22, "3 eV": 14, "5 eV": 5.4}, "plasmonic_quality_−ε1/ε2_at_633_nm": 0.41, "colour_CIELAB": {"L*": 83, "a*": 3, "b*": 0, "C*": 3}, "sunlight_absorbed_by_an_opaque_piece_percent": 32, "daylight_through_a_10_nm_film_percent": 20, "width_of_hyperbolic_range_eV": 0.0, "absorption_of_a_small_sphere_in_water_um2_per_um3": {"400 to 700 nm": 14, "700 to 1350 nm": 3.8}, "mean_interband_ε2_from_800_to_2500_nm": 51}, "ground_state": {"method": "r²SCAN", "program": "dft", "energy_above_hull_meV_per_atom": 6, "magnetic_order": "ferromagnetic"}, "notes_on_the_results": {"notes": ["The free electrons' plasma energy is 4.74 eV (5.0 across c and 4.1 along c). The plasmon is given for light polarised across c, where the crystal conducts best. That polarisation's ε₁ first rises through zero at 5.90 eV, but with an ε₂ of 5.1 that is too damped to count as a plasmon. That polarisation has no plasmon up to 24 eV.", "For light polarised across c, the ε₂ of the transitions between bands is already over 1 at 0.3 eV, the lowest energy that is looked at, so no onset is given.", "The absorption of a small sphere of it in water has no strong, clear peak between 0.5 and 5 eV, but rises to 89 μm² per μm³ by 5 eV. The sphere's plasmon needs ε₁ near −3.5 and a small ε₂.", "From 7.56 eV to 8 eV, the highest that is looked at, ε₁ is negative for one polarisation and positive for another, and that is the widest of several such stretches. But to count as hyperbolic it has to be larger in size than ε₂ in both, and no such range is 0.05 eV wide. Within that stretch it comes nearest at 7.75 eV, where ε is 0.31 + 4.7i across c and −0.34 + 5.2i along c."]}, "run_times": {"this_property": ["r²SCAN single point with independent-particle optics (8 atoms, 800 k-points, 400-point k-mesh for the optics, 137 bands, k·p interpolation between the k-points, spin-polarised): 3.2 min on 4 vCPUs (AMD EPYC)."]}}